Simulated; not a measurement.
{"formula": "ZrOsSi", "space_group": "Pnma", "property": "Seebeck coefficient against doping and temperature", "of": {"carriers": "holes"}, "method": {"name": "Boltzmann equation at a constant relaxation time, on HSE06's bands with spin–orbit coupling, as our own script fitted them to its levels and r²SCAN's", "program": "The DFT code and BoltzTraP2 26.3.1", "known_error": "In our tests on five undoped semimetals at 300 K, it had the wrong sign in two, and missed the measured coefficients by 8 to 79 μV/K, while it gave another, Fe₂VAl, a false gap of about 1 eV. In later tests with the DFT code on ScAs and WSi₂, whose bands overlap by over 1 eV, it had the right signs, and missed their small coefficients by up to 7 μV/K. Our only test on a doped crystal whose bands overlap by over 0.1 eV in r²SCAN was Cu₃SbSe₄, which is really a semiconductor, and there it missed measured coefficients by up to 370 μV/K."}, "notes": ["BoltzTraP2 interpolated the bands from 513 k-points that symmetry leaves distinct, and misses further points near the edges by about 2 meV.", "In an intermetallic compound of a transition metal, HSE06 can make the gap far too wide.", "Each mass is that of one parabolic band with as many holes and the same conductivity or Seebeck coefficient. Those are of the holes alone, and count the undoped crystal's own among them.", "The values without an axis are for grains of all orientations side by side.", "While one sign of carrier conducts, the coefficient depends on how the relaxation time changes with energy, and not on its length. The second set of values has scattering in proportion to the density of states, which in doped crystals missed measurements by more, nearly always falling short, and sometimes had the wrong sign.", "Doping only moves the Fermi level in the static crystal's bands, which is crude at 10²¹ per cm³. Phonon drag and polarons are left out, and whether the crystal can be so doped or so heated isn't calculated."], "caution": "Some of these results are doubtful; see the notes after them.", "values": {"net_doping_per_cm3": [1e+18, 1e+19, 1e+20, 1e+21], "seebeck_coefficient_microvolt_per_K": {"300 K": [75, 106, 52, 57], "600 K": [28, 43, 104, 98], "900 K": [-16, -10, 40, 124]}, "seebeck_coefficient_with_scattering_by_density_of_states_microvolt_per_K": {"300 K": [114, 96, 2, -66], "600 K": [85, 81, 33, -87], "900 K": [59, 57, 43, -49]}, "seebeck_coefficient_by_axis_microvolt_per_K": {"a": {"300 K": [-147, -47, 86, 71], "600 K": [-143, -120, 92, 115], "900 K": [-143, -137, -73, 123]}, "b": {"300 K": [-86, 19, 95, 93], "600 K": [-32, -4, 182, 157], "900 K": [35, 43, 115, 195]}, "c": {"300 K": [150, 138, 43, 17], "600 K": [91, 96, 90, 44], "900 K": [23, 26, 53, 67]}}, "conductivity_over_relaxation_time_1e18_per_ohm_m_s": {"300 K": [1.7, 2.2, 10, 32], "600 K": [5.4, 5.5, 8.5, 29], "900 K": [11, 11, 11, 25]}, "conductivity_over_relaxation_time_by_axis_1e18_per_ohm_m_s": {"a": {"300 K": [0.78, 0.72, 3.0, 22], "600 K": [3.0, 2.9, 3.3, 17], "900 K": [8.0, 7.9, 7.3, 14]}, "b": {"300 K": [0.58, 0.62, 3.0, 36], "600 K": [2.6, 2.5, 3.8, 30], "900 K": [7.3, 7.3, 7.9, 28]}, "c": {"300 K": [3.6, 5.1, 25, 39], "600 K": [11, 11, 19, 38], "900 K": [17, 17, 19, 34]}}, "undoped_seebeck_coefficient_microvolt_per_K": {"300 K": 68, "600 K": 26, "900 K": -16}, "undoped_seebeck_coefficient_with_scattering_by_density_of_states_microvolt_per_K": {"300 K": 116, "600 K": 86, "900 K": 59}, "undoped_seebeck_coefficient_by_axis_microvolt_per_K": {"a": {"300 K": -158, "600 K": -146, "900 K": -144}, "b": {"300 K": -99, "600 K": -35, "900 K": 34}, "c": {"300 K": 150, "600 K": 91, "900 K": 22}}, "undoped_conductivity_over_relaxation_time_1e18_per_ohm_m_s": {"300 K": 1.6, "600 K": 5.4, "900 K": 11}, "undoped_conductivity_over_relaxation_time_by_axis_1e18_per_ohm_m_s": {"a": {"300 K": 0.81, "600 K": 3.0, "900 K": 8.0}, "b": {"300 K": 0.59, "600 K": 2.6, "900 K": 7.3}, "c": {"300 K": 3.5, "600 K": 10, "900 K": 17}}, "undoped_carriers_of_each_sign_per_cm3": {"300 K": 9.1e+18, "600 K": 4.3e+19, "900 K": 1.4e+20}, "fermi_level_below_the_valence_band_top_eV": {"300 K": [0.03, 0.05, 0.18, 0.34], "600 K": [0.06, 0.07, 0.13, 0.31], "900 K": [0.07, 0.08, 0.1, 0.26]}, "conductivity_mass_in_electron_masses": {"300 K": [0.2, 0.2, 0.27, 0.87], "600 K": [0.31, 0.31, 0.38, 0.98], "900 K": [0.61, 0.62, 0.66, 1.1]}, "seebeck_mass_in_electron_masses": {"300 K": [0.35, 0.36, 0.38, 1.9], "600 K": [0.48, 0.49, 0.59, 1.8], "900 K": [0.92, 0.93, 1.0, 1.8]}, "highest_power_factor_over_relaxation_time_1e10_W_per_m_K2_s": {"300 K": 11, "600 K": 28, "900 K": 39}, "doping_at_that_power_factor_per_cm3": {"300 K": 1e+21, "600 K": 1e+21, "900 K": 1e+21}, "seebeck_coefficient_at_that_power_factor_microvolt_per_K": {"300 K": 57, "600 K": 98, "900 K": 124}, "with_a_coefficient_of_at_least_100_microvolt_per_K": {"highest_power_factor_over_relaxation_time_1e10_W_per_m_K2_s": {"300 K": 4.0, "600 K": 27}, "doping_at_that_power_factor_per_cm3": {"300 K": 3e+19, "600 K": 9e+20}, "seebeck_coefficient_at_that_power_factor_microvolt_per_K": {"300 K": 101, "600 K": 100}}, "gap_of_these_bands_eV": 0.02}, "structure": {"cell": {"a": 6.44, "b": 4.071, "c": 7.41}, "sites": [["Zr", "4c", 0.0083, 0.25, 0.1857], ["Os", "4c", 0.1616, 0.25, 0.5588], ["Si", "4c", 0.2896, 0.25, 0.8794]], "relaxed_in": "r²SCAN", "starting_structure": "a calculated one from the Materials Project"}, "ground_state": {"method": "r²SCAN", "program": "dft", "energy_above_hull_meV_per_atom": 5, "magnetic_order": "none"}, "notes_on_the_results": {"notes": ["The bands are r²SCAN's, corrected by a fit to HSE06's own levels at 52 k-points. Near the edges the fit misses a point that is left out of it by about 19 meV, on average.", "The bands have a gap of 0.02 eV, against an overlap of 0.25 eV in r²SCAN with spin–orbit coupling. A narrow gap or an overlap can change much with the method, and these results with it. HSE06 was made self-consistent on a thin k-mesh, which can widen a narrow gap by about 0.05 eV.", "Within 0.3 eV of their top, the valence bands have maxima at Γ (one valley) and at a point near k = (0.48, 0.22, 0.5) (2 valleys, shared by 2 bands, 0.26 eV lower). Here k is in the reciprocal axes of the conventional cell. Valleys with a barrier of under 15 meV between them count as one.", "If the real crystal has a gap, even HSE06 may leave it too narrow or closed, since the structure was relaxed without one, which can move the bonds that set it.", "The undoped crystal's own electrons and holes change the coefficient by 10 μV/K or more up to 10¹⁹ per cm³ at 300 K, up to 10²⁰ at 600 K and up to 10²¹ at 900 K, and the second set's often at heavier doping and lower temperature too. Those values, of which some even have their sign reversed, hang on the gap, and on giving electrons and holes the same relaxation time.", "The undoped values hang on the gap, and the coefficient above all on the assumption that electrons and holes have the same relaxation time. At 900 K the two sets disagree even in its sign, so the bands alone don't settle it.", "The highest power factor is sought among the dopings of 10¹⁷ to 10²¹ per cm³ that give the coefficient the carriers' own sign, and leave the Fermi level within 0.5 eV of the gap. At 300, 600 and 900 K it is still rising at one of those limits. At 300 and 600 K its coefficient is under 100 μV/K in size, so the carriers' own conduction of heat would leave a poor thermoelectric.", "The remaining notes are on the crystal's structure and ground state.", "The crystal lies 5 meV per atom above another structure of this formula, one built by analogy with a form of HfOsSi, in space group Ima2."]}, "run_times": {"this_property": ["r²SCAN+SOC single point with band energies, 13 runs (12 atoms, 280 k-points): from 14 s (bands at 10 k-points) to 44 s (bands at 68 k-points) on 16 vCPUs (AMD EPYC), summing to 6.7 min.", "Gaussian-process model of a hybrid's correction to the bands, 4 runs: 2 to 3 s each on 4 vCPUs (AMD EPYC), summing to 9 s.", "HSE06+SOC single point with band energies, 3 runs (12 atoms, 24 k-points, light settings): from 94 s (bands at 18 k-points) to 1.8 min (bands at 12 k-points) on 16 vCPUs (AMD EPYC), summing to 5.0 min.", "BoltzTraP2, band interpolation and Boltzmann transport (12 atoms, 10 bands, 513 irreducible k-points): 19 s on 4 vCPUs (AMD EPYC).", "BoltzTraP2, band interpolation and search for valleys (12 atoms, 10 bands, 513 irreducible k-points): 15 s on 4 vCPUs (AMD EPYC).", "Together these used 3.2 vCPU-hours."]}}